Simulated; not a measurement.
{"series": "A molecule breaks one of a surface atom's bonds (the proton's relay: none; the surface: Si₀.₅Ge₀.₅(100)-(2×1), with one F on each dimer atom; the site: 1; the bond: to *Ge (a back bond); the atom's end groups: F; the atom's bonds to the solid: 3)", "what_changes": "the etchant", "about": "These values are gathered from the members' own records, and the series may have further members that aren't given here. A pair of members is compared in the methods that have both. The methods disagree on it if two put it in opposite orders, each by more than any stated margin, and it's otherwise too close to tell if one is within that margin. Signs are counted likewise. A percentage is null where the mean size is within the margin. Agreement between methods doesn't show that they're right.", "quantities": [{"quantity": "the adsorption energy, in eV", "methods_and_checks": ["Plane-wave PAW DFT on slabs in the DFT code, with no zero-point terms. A learned potential proposed the structures, r²SCAN+rVV10 converged them, and any other method is a single point on those. Where 17 saddles from the same search were set against experiments, mostly for small molecules on silicon and metals, r²SCAN+rVV10's energy from the gas was off by 0.38 eV on average (70% of their mean size), and too low in 16. Against seven measured activation energies of eliminations from silanes, halodisilanes and germanes in the gas, r²SCAN+rVV10 with zero-point terms was off by 0.18 eV on average (8%), and missed our mark on the changes between like reactions (0.28 eV off, or about 100% of their mean size). On those molecules ωB97M-V (7%) and CCSD(T) (5%) met our marks. The highest step of one atom's removal didn't predict the measured activation energies of eight whole etches of Si and SiO₂, and missed our mark. Three of those, all by halogens or their atoms, had a stage for which no path to a stable product was found, and the other five were off by 0.8 eV on average (about 80%). RPBE has no dispersion term, so can put a state that dispersion binds, as it does a large adsorbed molecule, far too high. The methods' agreement is therefore also counted without it."], "members": [{"member": "F₂", "note": "Its own record lists a doubt. A search for the etchant's first reaction there has a record of its own.", "r²SCAN+rVV10": -0.28, "HSE06-D3(BJ)": -0.04, "rev-vdW-DF2": -0.19, "RPBE": 0.18}, {"member": "HF", "note": "Its own record lists a doubt.", "r²SCAN+rVV10": -0.58, "HSE06-D3(BJ)": -0.47, "rev-vdW-DF2": -0.49, "RPBE": -0.13, "ωB97M-V": -0.56}], "agreement": {"margin": 0.03, "all methods but RPBE": {"on_each_member's_sign": {"agree": 2, "disagree": 0}, "on_each_pair's_order": {"agree": 1, "disagree": 0}}, "all methods": {"on_each_member's_sign": {"agree": 1, "disagree": 1}, "on_each_pair's_order": {"agree": 1, "disagree": 0}}, "HSE06-D3(BJ) against r²SCAN+rVV10": {"on_each_member's_sign": {"agree": 2, "disagree": 0}, "on_each_pair's_order": {"agree": 1, "disagree": 0}, "mean_difference": 0.175, "mean_absolute_difference_as_percent_of_the_mean_size": 40.7, "mean_absolute_difference_in_changes_between_members_as_percent_of_their_mean_size": 43.3}, "rev-vdW-DF2 against r²SCAN+rVV10": {"on_each_member's_sign": {"agree": 2, "disagree": 0}, "on_each_pair's_order": {"agree": 1, "disagree": 0}, "mean_difference": 0.09, "mean_absolute_difference_as_percent_of_the_mean_size": 20.9, "mean_absolute_difference_in_changes_between_members_as_percent_of_their_mean_size": 0.0}, "RPBE against r²SCAN+rVV10": {"on_each_member's_sign": {"agree": 1, "disagree": 1}, "on_each_pair's_order": {"agree": 1, "disagree": 0}, "mean_difference": 0.455, "mean_absolute_difference_as_percent_of_the_mean_size": 105.8, "mean_absolute_difference_in_changes_between_members_as_percent_of_their_mean_size": 3.3}}}, {"quantity": "the reaction energy, in eV", "methods_and_checks": ["Plane-wave PAW DFT on slabs in the DFT code, with no zero-point terms. A learned potential proposed the structures, r²SCAN+rVV10 converged them, and any other method is a single point on those. Where 17 saddles from the same search were set against experiments, mostly for small molecules on silicon and metals, r²SCAN+rVV10's energy from the gas was off by 0.38 eV on average (70% of their mean size), and too low in 16. Against seven measured activation energies of eliminations from silanes, halodisilanes and germanes in the gas, r²SCAN+rVV10 with zero-point terms was off by 0.18 eV on average (8%), and missed our mark on the changes between like reactions (0.28 eV off, or about 100% of their mean size). On those molecules ωB97M-V (7%) and CCSD(T) (5%) met our marks. The highest step of one atom's removal didn't predict the measured activation energies of eight whole etches of Si and SiO₂, and missed our mark. Three of those, all by halogens or their atoms, had a stage for which no path to a stable product was found, and the other five were off by 0.8 eV on average (about 80%). RPBE has no dispersion term, so can put a state that dispersion binds, as it does a large adsorbed molecule, far too high. The methods' agreement is therefore also counted without it."], "members": [{"member": "F₂", "note": "Its own record lists a doubt. A search for the etchant's first reaction there has a record of its own.", "r²SCAN+rVV10": -5.85, "HSE06-D3(BJ)": -5.51, "rev-vdW-DF2": -5.52, "RPBE": -4.94, "ωB97M-V": -5.83}, {"member": "HF", "note": "Its own record lists a doubt.", "r²SCAN+rVV10": 0.02, "HSE06-D3(BJ)": 0.3, "rev-vdW-DF2": 0.14, "RPBE": 0.49, "ωB97M-V": 0.1}], "agreement": {"margin": 0.03, "all methods but RPBE": {"on_each_member's_sign": {"agree": 1, "disagree": 0, "too_close_to_tell": 1}, "on_each_pair's_order": {"agree": 1, "disagree": 0}}, "all methods": {"on_each_member's_sign": {"agree": 1, "disagree": 0, "too_close_to_tell": 1}, "on_each_pair's_order": {"agree": 1, "disagree": 0}}, "HSE06-D3(BJ) against r²SCAN+rVV10": {"on_each_member's_sign": {"agree": 1, "disagree": 0, "too_close_to_tell": 1}, "on_each_pair's_order": {"agree": 1, "disagree": 0}, "mean_difference": 0.31, "mean_absolute_difference_as_percent_of_the_mean_size": 10.6, "mean_absolute_difference_in_changes_between_members_as_percent_of_their_mean_size": 1.0}, "rev-vdW-DF2 against r²SCAN+rVV10": {"on_each_member's_sign": {"agree": 1, "disagree": 0, "too_close_to_tell": 1}, "on_each_pair's_order": {"agree": 1, "disagree": 0}, "mean_difference": 0.225, "mean_absolute_difference_as_percent_of_the_mean_size": 7.7, "mean_absolute_difference_in_changes_between_members_as_percent_of_their_mean_size": 3.6}, "ωB97M-V against r²SCAN+rVV10": {"on_each_member's_sign": {"agree": 1, "disagree": 0, "too_close_to_tell": 1}, "on_each_pair's_order": {"agree": 1, "disagree": 0}, "mean_difference": 0.05, "mean_absolute_difference_as_percent_of_the_mean_size": 1.7, "mean_absolute_difference_in_changes_between_members_as_percent_of_their_mean_size": 1.0}, "RPBE against r²SCAN+rVV10": {"on_each_member's_sign": {"agree": 1, "disagree": 0, "too_close_to_tell": 1}, "on_each_pair's_order": {"agree": 1, "disagree": 0}, "mean_difference": 0.69, "mean_absolute_difference_as_percent_of_the_mean_size": 23.5, "mean_absolute_difference_in_changes_between_members_as_percent_of_their_mean_size": 7.5}}}]}